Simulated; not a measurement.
{"formula": "Ba3P4", "space_group": "Fdd2", "property": "spin–orbit splittings at the band edges", "method": {"name": "r²SCAN with spin–orbit coupling", "program": "dft", "known_error": "In our tests on 11 semiconductors with no atom heavier than tellurium, r²SCAN's split-off energies were typically 5% under the measured ones (in Carrier and Wei, arXiv:cond-mat/0403409), while its gaps are usually too narrow, and its spin splittings have had only one test against measurement (Sakano et al., arXiv:1205.3005)."}, "notes": ["The bands, and so the gap, were made self-consistent with spin–orbit coupling, with no atom moved."], "caution": "The crystal's structure or ground state is in some doubt; see the notes after the results.", "values": {"r²SCAN_gap_without_the_coupling_eV": 0.67, "r²SCAN_gap_with_the_coupling_eV": 0.67, "valence_top_at": "Γ", "conduction_bottom_at": "Γ", "valence_spin_splitting_meV": 1, "valence_spin_splitting_coefficient_α_eV_Å": "under 0.05", "conduction_spin_splitting_meV": 0, "conduction_spin_splitting_coefficient_α_eV_Å": "under 0.05"}, "structure": {"cell": {"a": 14.834, "b": 18.187, "c": 6.189}, "sites": [["Ba", "8a", 0, 0, 0], ["Ba", "16b", 0.0054, 0.1692, 0.4922], ["P", "16b", 0.0779, 0.4968, 0.0066], ["P", "16b", 0.097, 0.173, 0.9801]], "relaxed_in": "r²SCAN+rVV10", "starting_structure": "a measured one from the Crystallography Open Database"}, "ground_state": {"method": "r²SCAN+rVV10", "program": "dft", "energy_above_hull_meV_per_atom": 0, "magnetic_order": "none"}, "notes_on_the_results": {"notes": ["Without the coupling, neither edge is a threefold level that lies clear of the other bands, so no split-off energy is given.", "Spins at the valence edge: the band's two branches lie within 1 meV of each other. Near Γ they have no splitting that is linear in k, or one with a coefficient under 0.05 eV Å.", "Spins at the conduction edge: the band's two branches lie within 1 meV of each other. Near Γ they have no splitting that is linear in k, or one with a coefficient under 0.05 eV Å.", "The remaining notes are on the crystal's structure and ground state.", "At its size, the gap in r²SCAN+rVV10 is typically 20 to 40% too narrow, by our tests, and can be under half the real one."]}, "run_times": {"this_property": ["r²SCAN single point, 2 runs (14 atoms): 12 s (24 k-points) and 28 s (96 k-points) on 4 vCPUs (Intel Xeon).", "r²SCAN single point with band energies (14 atoms, 75 k-points, bands at 88 k-points): 34 s on 16 vCPUs (AMD EPYC).", "r²SCAN single point with band energies (14 atoms, 75 k-points, bands at 4 k-points): 13 s on 4 vCPUs (AMD EPYC).", "r²SCAN+SOC single point with band energies (14 atoms, 45 k-points, with a search for the band edges): 2.9 min on 16 vCPUs (AMD EPYC).", "Together these used 59 vCPU-minutes."]}}